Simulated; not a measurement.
{"formula": "BaCaAuBi", "space_group": "F-43m", "property": "band gap under pressure", "method": {"name": "r²SCAN+rVV10, from cells of slightly less and more volume with the shape and atoms relaxed, at 0 K", "program": "dft", "known_error": "In our tests of r²SCAN on nine mostly stiff crystals without moments, the gap's dE/d ln V was on average 1.0 eV from the measured one and its dE/dP 7 meV per GPa, though a soft crystal's error per GPa can be many times that."}, "notes": ["The slopes leave out spin–orbit coupling, which can change them.", "The remaining notes are on the crystal's structure and ground state.", "Without spin–orbit coupling, the gap in r²SCAN+rVV10 of a compound of Pb, Bi or Po can be far wider than the real one, as it is in PbTe and Bi₂Te₃.", "With spin–orbit coupling a gap in r²SCAN+rVV10 is usually too narrow, so it needn't be nearer the real one than the gap without."], "caution": "Some of these results are doubtful; see the notes after them.", "structure": {"cell": {"a": 7.942}, "sites": [["Ba", "4a", 0, 0, 0], ["Ca", "4b", 0.5, 0.5, 0.5], ["Au", "4c", 0.25, 0.25, 0.25], ["Bi", "4d", 0.75, 0.75, 0.75]], "relaxed_in": "r²SCAN+rVV10", "starting_structure": "a calculated one from the Alexandria database"}, "values": {"gap_slope_with_pressure_meV_per_GPa": -29.2, "gap_slope_with_log_volume_eV": 1.18, "least_direct_gap_slope_with_log_volume_eV": 0.87, "hydrostatic_bulk_modulus_GPa": 40.3}, "ground_state": {"method": "r²SCAN+rVV10", "program": "dft", "energy_above_hull_meV_per_atom": 84, "band_gap_eV": 0.59, "band_gap_with_spin_orbit_eV": 0.43, "magnetic_order": "none"}, "notes_on_the_results": {"notes": ["With 2% less and more volume (steps of 0.02 in ln V), and the shape and atoms relaxed, the pressure changes by +0.84 and −0.77 GPa, which is a bulk modulus of 40.3 GPa.", "The r²SCAN+rVV10 gap changes by −24 meV when squeezed and by +23 meV when stretched, so dE/d ln V is 1.18 eV and dE/dP is −29.2 meV per GPa.", "The least direct gap changes by −18 meV when squeezed and by +17 meV when stretched, so its dE/d ln V is 0.87 eV and its dE/dP is −21.5 meV per GPa.", "A slope of under 1 eV in the volume is within the method's error, so even its sign is unsure."]}, "run_times": {"this_property": ["r²SCAN+rVV10 relaxation in a fixed cell, 3 runs (4 atoms, 7×7×7 k-mesh, 1 step): 8 to 10 s each on 4 vCPUs (AMD EPYC), summing to 28 s.", "r²SCAN+rVV10 single point with band energies, 3 runs (4 atoms, 6×6×6 k-mesh): from 8 s (bands at 26 k-points) to 10 s (bands at 24 k-points) on 4 vCPUs (AMD EPYC), summing to 26 s.", "Together these used 3.6 vCPU-minutes."]}}